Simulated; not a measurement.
{"subject": "A step of wet etching: the Ge–Ge bond of Ge(GeH₃)(OH)₂–GeH₃, attacked in water by water, with no further water molecules", "context": "The cluster is a free molecule that stands for one site of germanium, with no lattice to hold it. The etchant is met in rinses and every aqueous bath. Clusters and etchants are crossed systematically, so this needn't be a workable etch, and one step's rate isn't a film's etch rate.", "cluster_smiles": "[OH][Ge:1]([OH])([GeH3])[GeH3:2]", "etchant_smiles": "[OH2:3]", "numbered_atoms": "1 is the centre, 2 leaves it, and 3 or an atom like it attacks. Protons on N, O, S and halogens are free to move, so the names are of the starting forms.", "total_charge": 0, "method": {"search": "A learned potential (OrbMol-v2), with a correction for the solvent that we fitted to DFT, searched at random for the complexes, intermediates and saddles, with protons passing directly or by way of the other molecules. It kept only paths on which the named etchant breaks the named bond, though a water may bind the centre too, and which leave the cluster's other bonds whole. So an attack by another of the molecules, on another bond or on a capping group may be faster. Most of that search ran on a quicker network that we taught to copy the potential, which then refined the lowest. All structures are closed shells, so no path by way of radicals, or of the solid's own electrons and holes, was searched.", "structures_and_vibrations": "B3LYP-D4 in PySCF, in a C-PCM continuum of water with SMD's radii (but at least 2 Å for metals), then converged the lowest candidates, followed each saddle downhill to both its ends by relaxations in short steps, and gave the vibrations, by differences of its forces. Its basis is def2-SVP on H to F, and def2-TZVP on heavier atoms without the main groups' f functions, with diffuse functions on N, chalcogens and halogens. Every structure, vibration and energy here is from DFT or beyond. ", "energies": "Final energies are single points by PySCF, in the def2-TZVPD basis with density fitting, in SMD's continuum of water at 25 °C, with SMD18's radii for Br and I and at least 2 Å for each metal. Elements past Kr have def2's scalar-relativistic core potentials, and there is no other relativity, no spin–orbit coupling and no counterpoise correction. The second continuum is C-PCM, with 1.2 times the van der Waals radii (1.32 Å for H, and at least 2.4 Å for metals) and no surface tensions. The values in a vacuum are on the same structures. There most ions with two or more negative charges don't bind their last electrons, which only the basis holds in. CCSD(T) is a composite estimate of its basis limit in a vacuum, with ωB97M-V's solvation energy added: Hartree–Fock in quadruple zeta, MP2's correlation extrapolated from triple and quadruple zeta (both by PySCF), and Psi4's DLPNO-CCSD(T) less its local MP2 in triple zeta, with its normal cut-offs, but for a tight one on pairs and looser ones on triples. The bases are jun-cc-pV(n+d)Z for H, B to F and Al to Cl, cc-pwCVnZ for the d block, and aug-cc-pwCVnZ less its highest diffuse shell for the heavier p block, with core potentials from Cu on. The d block's outer cores and the heavier p block's d shells are correlated, and other cores are frozen. On 14 small reactions of ours, the local approximation was 0.014 eV (0.6% of their mean size) from canonical CCSD(T) on average, and at most 0.04 eV (3%), and bound every complex a little too weakly.", "charges_and_bond_orders": "Charges, Wiberg's bond orders (both in intrinsic atomic orbitals) and frontier levels are ωB97M-V's in SMD. Atoms are numbered by their lines in that point's own structure, and angles are in degrees.", "free_energies": "A free energy adds to each method's energy the zero-point and thermal terms of a rigid rotor and harmonic oscillator, with Grimme's free-rotor entropy for soft modes, at 1 mol/L. Each state is the lowest arrangement that was found for it, with no symmetry number or entropy of conformers, so values are for one bond. Changes of conformer and of hydrogen bonds, the moves of protons away from an intermediate's centre or within the reactants' and products' complexes, and a metal's uptake of water are all taken to be fast.", "barriers_and_rates": "The barrier is the largest rise in free energy along the path, from the separate reactants, their complex, or any intermediate that is reached before that rise's top. B3LYP-D4, with estimated thermal terms, judges which minima off the path are so reached. But where such a minimum seemed deep enough to raise the barrier, and its way in lay within about 30 kJ/mol of that top, ωB97M-V at 25 °C settles it for all methods. Every method's barrier is along the path that is lowest by ωB97M-V, which needn't be its own lowest. Rates are Eyring's, with no tunnelling or recrossing. The continuum is that of pure water at 25 °C at every temperature, which is a rough stand-in for a hot or concentrated bath, and its own entropy is counted in the energy. Bringing molecules together costs a gas's entropy here, so a barrier from the separate reactants probably grows too fast with temperature, by roughly 15 kJ/mol in 100 K, and these rates give no reliable activation energy."}, "known_errors": "These calculations missed their check against measurements, in every method. On 31 measured rates of molecules in water, ωB97M-V's barriers are 13 kJ/mol (17%) off on average, which is over a hundredfold in rate. It orders 49 of 53 clearly different pairs of molecules' rates rightly, but its differences are about as far off as the measured ones are large. Against 19 etch rates of Si, Ge and their compounds, each taken as one site's barrier, it's 27 kJ/mol (30%) off, and orders only 16 of 21 clear pairs rightly, so it doesn't predict selectivities. Its 22 activation energies are 30 kJ/mol (51%) too low on average. No molecule tested an oxidation, fluoride's attack on Si, or any bond of Si or Ge but Si–O, and nothing tested HfO₂, ZrO₂, a low-k film or any III–V compound but AlN. For bonds of Ge, ωB97M-V rightly makes SiGe slower than Si in TMAH, but with a barrier 40 kJ/mol (46%) too high. That of Ge in H₂O₂ is 57 (83%) too high, which wrongly makes it slower than Si there, though it really etches far faster. In our own tests, three new searches in place of the one, with an earlier and less thorough way of following them up, moved 102 barriers by 4 kJ/mol (6%) on average, 13 of them by over 10, and by at most 26. Converging and vibrating the structures again in a triple-zeta basis on every atom moved 21 smaller cases' barriers by 1.2 kJ/mol (1.4%) on average, and by at most 4. The forces leave out the grid's response. Adding it, on a finer grid, moved 34 structures' free energies by 0.3 kJ/mol on average (0.4% of a typical barrier), and by at most 3.", "separate_reactants": {"about": "The zero of every level is the cluster alone at 1 mol/L, and the etchant together with its waters at 55.3 mol/L, each in the continuum.", "cluster": {"centre": "Ge2", "centre's_charge": 0.92, "centre's_neighbours": [{"atoms": "Ge2–Ge5", "group": "GeH₃, which leaves", "length_ang": 2.448, "bond_order": 0.93, "charge": 0.25}, {"atoms": "Ge2–O1", "group": "OH", "length_ang": 1.833, "bond_order": 0.74, "charge": -0.89, "hydrogen_bonds_accepted": 0, "angle_from_the_leaving_atom": 109}, {"atoms": "Ge2–O3", "group": "OH", "length_ang": 1.833, "bond_order": 0.74, "charge": -0.89, "hydrogen_bonds_accepted": 0, "angle_from_the_leaving_atom": 109}, {"atoms": "Ge2–Ge4", "group": "GeH₃", "length_ang": 2.439, "bond_order": 0.95, "charge": 0.28, "angle_from_the_leaving_atom": 123}], "highest_filled_eV": -9.224, "lowest_empty_eV": 0.907}, "etchant_with_its_waters": {"molecules": "H₂O", "highest_filled_eV": -11.678}}, "mechanism": "direct: no adduct of the new group was found to lie on the path", "lowest_path_found": [{"point": "the reactants' complex", "molecules": "Ge₃H₈O₂ + H₂O", "free_energy_at_25_C_kJ_per_mol": {"ωB97M-V": 9.7, "PBE0-D3(BJ)": 7.5, "r²SCAN-D4": 8.0, "LC-ωPBE-D3(BJ)": 10.4, "ωB97M-V in C-PCM": 12.6}, "energy_without_thermal_terms_by_ωB97M-V_kJ_per_mol": -18.2, "centre": "Ge2", "centre's_charge": 0.91, "centre's_neighbours": [{"atoms": "Ge2–Ge5", "group": "GeH₃, which leaves", "length_ang": 2.443, "bond_order": 0.94, "charge": 0.27}, {"atoms": "Ge2–O1", "group": "OH", "length_ang": 1.842, "bond_order": 0.71, "charge": -0.85, "hydrogen_bonds_accepted": 1, "angle_from_the_leaving_atom": 103}, {"atoms": "Ge2–O3", "group": "OH", "length_ang": 1.83, "bond_order": 0.75, "charge": -0.89, "hydrogen_bonds_accepted": 0, "angle_from_the_leaving_atom": 110}, {"atoms": "Ge2–Ge4", "group": "GeH₃", "length_ang": 2.443, "bond_order": 0.94, "charge": 0.28, "angle_from_the_leaving_atom": 124}], "imaginary_modes_counted_as_real_per_cm": ["9i"]}, {"point": "saddle 1", "what": "Between the two ends of its descents, Ge2–O6 forms, Ge2–Ge5 breaks and H15 moves from O6 to Ge5.", "unstable_mode_per_cm": "144i", "that_mode_mostly_changes": ["Ge5–H15"], "free_energy_at_25_C_kJ_per_mol": {"ωB97M-V": 163.2, "PBE0-D3(BJ)": 163.3, "r²SCAN-D4": 157.4, "LC-ωPBE-D3(BJ)": 182.5, "ωB97M-V in C-PCM": 166.4}, "energy_without_thermal_terms_by_ωB97M-V_kJ_per_mol": 134.3, "centre": "Ge2", "centre's_charge": 1.26, "centre's_neighbours": [{"atoms": "Ge2–Ge5", "group": "GeH₃, which leaves", "length_ang": 3.277, "bond_order": 0.23, "charge": -0.33}, {"atoms": "Ge2–O1", "group": "OH", "length_ang": 1.79, "bond_order": 0.8, "charge": -0.85, "hydrogen_bonds_accepted": 0, "angle_from_the_leaving_atom": 82}, {"atoms": "Ge2–O3", "group": "OH", "length_ang": 1.809, "bond_order": 0.75, "charge": -0.88, "hydrogen_bonds_accepted": 0, "angle_from_the_leaving_atom": 163}, {"atoms": "Ge2–Ge4", "group": "GeH₃", "length_ang": 2.447, "bond_order": 0.9, "charge": 0.34, "angle_from_the_leaving_atom": 82}, {"atoms": "Ge2–O6", "group": "OH₂", "length_ang": 2.001, "bond_order": 0.44, "charge": -0.65, "hydrogen_bonds_accepted": 0, "angle_from_the_leaving_atom": 72}], "other_changing_bonds": [{"atoms": "Ge5–H15", "length_ang": 2.48, "bond_order": 0.08}]}, {"point": "the products' complex", "molecules": "Ge₂H₆O₃ + GeH₄", "free_energy_at_25_C_kJ_per_mol": {"ωB97M-V": 1.4, "PBE0-D3(BJ)": 11.7, "r²SCAN-D4": 2.0, "LC-ωPBE-D3(BJ)": 3.7, "ωB97M-V in C-PCM": 9.5}, "energy_without_thermal_terms_by_ωB97M-V_kJ_per_mol": -22.6, "centre": "Ge2", "centre's_charge": 1.36, "centre's_neighbours": [{"atoms": "Ge2–Ge5", "group": "GeH₄, which leaves", "length_ang": 4.124, "bond_order": 0, "charge": 0.39}, {"atoms": "Ge2–O1", "group": "OH", "length_ang": 1.799, "bond_order": 0.76, "charge": -0.88, "hydrogen_bonds_accepted": 0}, {"atoms": "Ge2–O3", "group": "OH", "length_ang": 1.805, "bond_order": 0.74, "charge": -0.88, "hydrogen_bonds_accepted": 0}, {"atoms": "Ge2–Ge4", "group": "GeH₃", "length_ang": 2.444, "bond_order": 0.9, "charge": 0.26}, {"atoms": "Ge2–O6", "group": "OH", "length_ang": 1.812, "bond_order": 0.73, "charge": -0.89, "hydrogen_bonds_accepted": 0}]}], "barrier": {"at_25_C_kJ_per_mol": {"ωB97M-V": 163.2, "PBE0-D3(BJ)": 163.3, "r²SCAN-D4": 157.4, "LC-ωPBE-D3(BJ)": 182.5, "ωB97M-V in C-PCM": 166.4}, "range_over_the_methods_kJ_per_mol": 25.1, "that_range_as_percent_of_ωB97M-V's_barrier": 15, "by_ωB97M-V_it_runs": "from the separate reactants to saddle 1", "its_parts_by_ωB97M-V_kJ_per_mol": {"energy_in_a_vacuum": 150.3, "the_continuum": -16.0, "zero_point_energy": 4.2, "thermal_enthalpy": -2.1, "minus_T_times_entropy": 26.8}, "the_same_rise_by_the_structures'_B3LYP-D4_kJ_per_mol": 176.4}, "rates": [{"celsius": 25, "barrier_by_ωB97M-V_kJ_per_mol": 163.2, "log10_of_the_rate_per_second_in_pure_water": {"ωB97M-V": -15.8, "PBE0-D3(BJ)": -15.8, "r²SCAN-D4": -14.8, "LC-ωPBE-D3(BJ)": -19.2, "ωB97M-V in C-PCM": -16.4}}, {"celsius": 80, "barrier_by_ωB97M-V_kJ_per_mol": 168.2, "log10_of_the_rate_per_second_in_pure_water": {"ωB97M-V": -12.0, "PBE0-D3(BJ)": -12.0, "r²SCAN-D4": -11.2, "LC-ωPBE-D3(BJ)": -14.9, "ωB97M-V in C-PCM": -12.5}}, {"celsius": 160, "barrier_by_ωB97M-V_kJ_per_mol": 175.4, "log10_of_the_rate_per_second_in_pure_water": {"ωB97M-V": -8.2, "PBE0-D3(BJ)": -8.2, "r²SCAN-D4": -7.5, "LC-ωPBE-D3(BJ)": -10.5, "ωB97M-V in C-PCM": -8.6}}], "another_path": {"mechanism": "direct: no adduct of the new group was found to lie on the path", "points": ["the reactants' complex", {"point": "saddle 2", "what": "Between the two ends of its descents, Ge2–O6 forms and Ge2–Ge5 breaks.", "unstable_mode_per_cm": "77i", "that_mode_mostly_changes": ["Ge2–Ge5"], "free_energy_at_25_C_kJ_per_mol": {"ωB97M-V": 167.9, "PBE0-D3(BJ)": 169.6, "r²SCAN-D4": 164.4, "LC-ωPBE-D3(BJ)": 189.2, "ωB97M-V in C-PCM": 172.4}, "energy_without_thermal_terms_by_ωB97M-V_kJ_per_mol": 134.9, "centre": "Ge2", "centre's_charge": 1.28, "centre's_neighbours": [{"atoms": "Ge2–Ge5", "group": "GeH₃, which leaves", "length_ang": 3.34, "bond_order": 0.18, "charge": -0.34}, {"atoms": "Ge2–O1", "group": "OH", "length_ang": 1.802, "bond_order": 0.77, "charge": -0.87, "hydrogen_bonds_accepted": 0, "angle_from_the_leaving_atom": 161}, {"atoms": "Ge2–O3", "group": "OH", "length_ang": 1.787, "bond_order": 0.81, "charge": -0.85, "hydrogen_bonds_accepted": 0, "angle_from_the_leaving_atom": 80}, {"atoms": "Ge2–Ge4", "group": "GeH₃", "length_ang": 2.442, "bond_order": 0.9, "charge": 0.34, "angle_from_the_leaving_atom": 81}, {"atoms": "Ge2–O6", "group": "OH₂", "length_ang": 1.995, "bond_order": 0.45, "charge": -0.64, "hydrogen_bonds_accepted": 0, "angle_from_the_leaving_atom": 70}]}, {"point": "intermediate 1", "what": "an intermediate with the bond broken and a new group on the centre", "molecules": "Ge₂H₇O₃⁺ + GeH₃⁻", "free_energy_at_25_C_kJ_per_mol": {"ωB97M-V": 161.6, "PBE0-D3(BJ)": 162.2, "r²SCAN-D4": 155.2, "LC-ωPBE-D3(BJ)": 187.8, "ωB97M-V in C-PCM": 178.4}, "energy_without_thermal_terms_by_ωB97M-V_kJ_per_mol": 131.3, "centre": "Ge2", "centre's_charge": 1.32, "centre's_neighbours": [{"atoms": "Ge2–Ge5", "group": "GeH₃, which leaves", "length_ang": 4.267, "bond_order": 0, "charge": -0.28}, {"atoms": "Ge2–O1", "group": "OH", "length_ang": 1.783, "bond_order": 0.83, "charge": -0.85, "hydrogen_bonds_accepted": 0, "angle_from_the_leaving_atom": 67}, {"atoms": "Ge2–O3", "group": "OH", "length_ang": 1.779, "bond_order": 0.83, "charge": -0.85, "hydrogen_bonds_accepted": 0, "angle_from_the_leaving_atom": 66}, {"atoms": "Ge2–Ge4", "group": "GeH₃", "length_ang": 2.442, "bond_order": 0.92, "charge": 0.37, "angle_from_the_leaving_atom": 169}, {"atoms": "Ge2–O6", "group": "OH₂", "length_ang": 1.972, "bond_order": 0.47, "charge": -0.64, "hydrogen_bonds_accepted": 0, "angle_from_the_leaving_atom": 60}], "imaginary_modes_counted_as_real_per_cm": ["32i"]}, {"point": "saddle 3", "what": "Between the two ends of its descents, H16 moves from O6 to Ge5.", "unstable_mode_per_cm": "173i", "that_mode_mostly_changes": ["Ge5–H16"], "free_energy_at_25_C_kJ_per_mol": {"ωB97M-V": 165.4, "PBE0-D3(BJ)": 168.5, "r²SCAN-D4": 163.1, "LC-ωPBE-D3(BJ)": 186.1, "ωB97M-V in C-PCM": 179.8}, "energy_without_thermal_terms_by_ωB97M-V_kJ_per_mol": 140.1, "centre": "Ge2", "centre's_charge": 1.32, "centre's_neighbours": [{"atoms": "Ge2–Ge5", "group": "GeH₃, which leaves", "length_ang": 4.139, "bond_order": 0, "charge": -0.4}, {"atoms": "Ge2–O1", "group": "OH", "length_ang": 1.786, "bond_order": 0.82, "charge": -0.85, "hydrogen_bonds_accepted": 0, "angle_from_the_leaving_atom": 83}, {"atoms": "Ge2–O3", "group": "OH", "length_ang": 1.773, "bond_order": 0.85, "charge": -0.86, "hydrogen_bonds_accepted": 0, "angle_from_the_leaving_atom": 53}, {"atoms": "Ge2–Ge4", "group": "GeH₃", "length_ang": 2.442, "bond_order": 0.92, "charge": 0.38, "angle_from_the_leaving_atom": 159}, {"atoms": "Ge2–O6", "group": "OH₂", "length_ang": 1.997, "bond_order": 0.45, "charge": -0.64, "hydrogen_bonds_accepted": 0, "angle_from_the_leaving_atom": 57}], "other_changing_bonds": [{"atoms": "Ge5–H16", "length_ang": 2.536, "bond_order": 0.06}]}, "the products' complex"], "barrier_at_25_C_kJ_per_mol": {"ωB97M-V": 167.9, "PBE0-D3(BJ)": 169.6, "r²SCAN-D4": 164.4, "LC-ωPBE-D3(BJ)": 189.2, "ωB97M-V in C-PCM": 179.8}}, "net_reaction": {"about": "That bond's reaction with the neutral reagent, between separate molecules in the continuum with no explicit water, each at 1 mol/L but for water, which is pure. Against eight measured equilibria, ωB97M-V's net reactions are 28 kJ/mol (109%) too favourable for the four in which HF replaces a borate's OH, and 6 (47%) off on average for the rest.", "smiles": "O + [OH][Ge]([OH])([GeH3])[GeH3] >> [GeH4] + [OH][Ge]([OH])([OH])[GeH3]", "free_energy_at_25_C_kJ_per_mol": {"ωB97M-V": -26.6, "PBE0-D3(BJ)": -15.2, "r²SCAN-D4": -27.3, "LC-ωPBE-D3(BJ)": -22.6, "CCSD(T)": -22.3, "ωB97M-V in C-PCM": -28.3}, "energy_without_thermal_terms_by_ωB97M-V_kJ_per_mol": -6.7}, "other_saddles_or_held_points": {"about": "These are the structures' own B3LYP-D4 energies, with no thermal terms, above the reactants' complex. None is on the paths above.", "list": [{"between": ["the reactants' complex", "a side reaction's product"], "is_a_saddle": true, "energy_kJ_per_mol": 109.9, "changing_bonds_ang": ["Ge–O 2.03", "Ge–O 2.22", "O–H 1.04", "O–H 1.50"]}, {"between": ["the reactants' complex", "an adduct"], "is_a_saddle": true, "energy_kJ_per_mol": 112.3, "changing_bonds_ang": ["Ge–O 2.18", "Ge–O 2.80"]}]}, "starts_in_the_search": 9840, "series": ["Ge–GeH₃, with OH or GeH₃ on the centre, in which what changes is the number of GeH₃ groups on the centre", "Ge(GeH₃)–GeH₃, with H or OH on the centre, in which what changes is the number of OH groups on the centre", "Ge(GeH₃)–GeH₃, with OH or F on the centre, in which what changes is the number of F groups on the centre", "M(OH)₂ with two M′H₃ groups, one of which leaves, in which what changes is the elements M and M′", "Ge(GeH₃)(OH)₂–GeH₃ with each etchant"], "structures_ang": {"the separate cluster": ["O -1.349 -1.132 1.211", "Ge -0.415 0.057 0.174", "O -1.645 1.314 -0.341", "Ge 1.050 1.229 1.732", "Ge 0.430 -1.097 -1.813", "H -1.805 -1.797 0.670", "H -2.152 1.022 -1.116", "H 0.211 1.858 2.860", "H 2.054 0.228 2.332", "H 1.812 2.332 0.977", "H 1.154 -0.086 -2.721", "H 1.410 -2.206 -1.389", "H -0.755 -1.722 -2.577"], "the reactants' complex": ["O 0.125 0.877 1.372", "Ge 0.209 0.303 -0.377", "O 1.960 -0.159 -0.634", "Ge -0.156 2.195 -1.878", "Ge -1.192 -1.699 -0.364", "O 0.640 -1.223 3.098", "H 0.600 1.711 1.512", "H 2.177 -0.991 -0.182", "H -0.010 1.724 -3.336", "H 0.882 3.291 -1.575", "H -1.576 2.743 -1.650", "H -2.599 -1.340 0.145", "H -0.555 -2.750 0.565", "H -1.286 -2.262 -1.793", "H 0.307 -1.976 2.585", "H 0.475 -0.447 2.512"], "saddle 1": ["O 0.697 1.231 1.738", "Ge 0.652 0.894 -0.019", "O 1.457 2.448 -0.478", "Ge 1.548 -1.031 -1.236", "Ge -1.572 -1.311 0.944", "O -1.129 1.493 -0.705", "H 0.243 0.532 2.237", "H 1.752 2.444 -1.403", "H 2.882 -0.605 -1.871", "H 0.482 -1.375 -2.281", "H 1.720 -2.135 -0.189", "H -3.118 -1.381 1.297", "H -1.021 -1.657 2.391", "H -1.432 -2.756 0.313", "H -1.747 0.821 -0.310", "H -1.414 2.387 -0.428"], "the products' complex": ["O -0.292 -2.610 2.005", "Ge -0.167 -1.193 0.903", "O -0.856 0.026 2.042", "Ge 2.031 -0.681 -0.033", "Ge -0.929 2.249 -1.236", "O -1.444 -1.556 -0.329", "H 0.097 -3.411 1.619", "H -0.725 0.930 1.715", "H 2.645 0.455 0.797", "H 2.883 -1.956 0.063", "H 1.835 -0.259 -1.494", "H -1.013 1.038 -2.183", "H -2.292 2.466 -0.558", "H 0.139 1.980 -0.162", "H -1.366 -0.983 -1.109", "H -0.546 3.504 -2.040"], "saddle 2": ["O 0.753 -1.552 2.339", "Ge 0.307 -0.862 0.735", "O -0.981 -2.053 0.394", "Ge 2.176 -0.130 -0.655", "Ge -1.397 0.767 -1.631", "O -0.601 0.732 1.520", "H 1.583 -1.179 2.678", "H -1.414 -1.807 -0.444", "H 1.985 1.379 -0.829", "H 2.024 -0.907 -1.965", "H 3.474 -0.477 0.094", "H -2.862 0.605 -2.229", "H -0.891 1.871 -2.655", "H -1.846 1.840 -0.501", "H -1.153 1.217 0.848", "H -1.160 0.554 2.302"], "intermediate 1": ["O -0.482 1.580 0.616", "Ge -0.270 0.370 -0.676", "O -1.457 -0.945 -0.509", "Ge 0.233 1.207 -2.914", "Ge -0.404 -1.353 3.225", "O 1.283 -0.631 0.012", "H -0.567 1.139 1.494", "H -1.514 -1.251 0.428", "H -0.818 2.284 -3.191", "H 1.656 1.764 -2.822", "H 0.117 -0.006 -3.840", "H 0.917 -1.493 2.276", "H -1.397 -1.762 2.015", "H -0.551 0.224 2.904", "H 2.130 -0.145 0.027", "H 1.124 -0.983 0.956"], "saddle 3": ["O -0.204 -1.715 1.154", "Ge -0.521 -0.907 -0.407", "O 0.995 -0.543 -1.250", "Ge -2.491 -1.683 -1.626", "Ge 2.480 1.643 0.866", "O -0.860 0.960 0.217", "H 0.640 -1.435 1.551", "H 1.572 0.052 -0.679", "H -2.167 -3.121 -2.035", "H -2.627 -0.728 -2.813", "H -3.646 -1.584 -0.627", "H 3.347 1.179 2.118", "H 3.475 2.785 0.376", "H 1.539 2.632 1.709", "H -1.514 1.071 0.935", "H -0.018 1.394 0.511"]}, "run_times": ["search by a learned potential (OrbMol-v2) plus a model of solvation, 3 runs (11 to 16 atoms): 85 to 1,326 s each on 16 vCPUs (AMD EPYC, Intel Xeon).", "convergence of saddles, with the descents to their ends, by B3LYP-D4 in C-PCM water, in PySCF, 6 runs (16 atoms): 53 to 592 s each on 8 vCPUs (AMD EPYC, Intel Xeon).", "relaxation of the lowest candidates by B3LYP-D4 in C-PCM water, in PySCF, 3 runs (16 atoms): 275 to 311 s each on 8 vCPUs (AMD EPYC, Intel Xeon).", "vibrations by B3LYP-D4 in C-PCM water, in PySCF, 7 runs (13 to 16 atoms): 178 to 301 s each on 16 vCPUs (AMD EPYC, Intel Xeon).", "relaxation of the lowest candidates by B3LYP-D4 in C-PCM water, in PySCF, 4 runs (3 to 13 atoms): 17 to 264 s each on 4 vCPUs (AMD EPYC).", "search by a learned potential (OrbMol-v2) plus a model of solvation, 2 runs (3 to 5 atoms): 10 to 15 s each on 4 vCPUs (AMD EPYC).", "vibrations by B3LYP-D4 in C-PCM water, in PySCF, 3 runs (3 to 11 atoms): 7 to 210 s each on 4 vCPUs (AMD EPYC).", "def2-TZVPD single points in PySCF, in four functionals in SMD water, and in ωB97M-V also in C-PCM and a vacuum, 10 runs (3 to 16 atoms): 18 to 412 s each on 4 vCPUs (AMD EPYC)."]}